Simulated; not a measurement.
{"formula": "Ca3NbO6", "space_group": "R-3", "property": "plasma frequency and Fermi velocity", "method": {"name": "r²SCAN", "program": "The DFT code and BoltzTraP2 26.3.1", "known_error": "In our tests on 28 metals, its plasma frequencies missed the measured ones by 13% in the median and were mostly too high, most of all in the magnets Fe and FeSn, at 1.7 and 2.6 times the measured."}, "notes": ["BoltzTraP2 interpolated the bands from 926 irreducible k-points. The sums over the Fermi surface are at 300 K, without spin–orbit coupling. The plasma frequency is Drude's, unscreened. All electrons are taken to have one mean free path λ, which isn't calculated. Correlations that make electrons heavier are left out.", "These are the figures of the magnetic order that is given, and can change much with that order.", "The remaining notes are on the crystal's structure and ground state.", "Without a U, r²SCAN can turn an insulating oxide or halide with moments into a metal.", "r²SCAN can give a metal moments that are too large, or that the real one lacks, and can choose the wrong order."], "caution": "The crystal's structure or ground state is in some doubt; see the notes after the results.", "values": {"plasma_frequency_eV": 0.92, "rms_fermi_velocity_1e5_m_per_s": 0.74, "resistivity_times_mean_free_path_1e-16_ohm_m2": 45.2, "lowest_plasma_frequency_eV": 0.8, "highest_plasma_frequency_eV": 0.97, "resistivity_times_mean_free_path_along_best_axis_1e-16_ohm_m2": 41.0, "resistivity_times_mean_free_path_along_worst_axis_1e-16_ohm_m2": 56.8, "spin_polarisation_of_current_percent": -100}, "structure": {"cell": {"a": 9.479, "c": 11.047}, "sites": [["Ca", "18f", 0.0399, 0.2688, 0.2055], ["Nb", "3a", 0, 0, 0], ["Nb", "3b", 0, 0, 0.5], ["O", "18f", 0.026, 0.1791, 0.8918], ["O", "18f", 0.0282, 0.1907, 0.4038]], "relaxed_in": "r²SCAN", "starting_structure": "a calculated one from the Alexandria database"}, "ground_state": {"method": "r²SCAN", "program": "dft", "energy_above_hull_meV_per_atom": 99, "magnetic_order": "ferromagnetic", "kind_of_order_is_decided_in_this_method": false}, "notes_on_the_results": {"notes": ["The plasma frequency is 0.97 eV in the ab plane and 0.80 along c, with a root mean square of 0.92.", "The resistivity times λ is 41.0 × 10⁻¹⁶ Ω m² in the ab plane and 56.8 along c, with a harmonic mean of 45.2.", "The mean plasma frequency is 0.00 eV for the majority spin and 0.92 eV for the minority spin, which add in squares. In these sums the two spins have 0.00 and 0.85 states per eV and atom. With one relaxation time, the current's spin polarisation is 100%, in favour of the minority spin.", "The remaining notes are on the crystal's structure and ground state.", "The magnetic order is undecided, since the lowest states are too close to rank with confidence."]}, "run_times": {"this_property": ["r²SCAN single point with band energies, 8 runs (20 atoms, 432 k-points, spin-polarised): from 25 s (bands at 46 k-points) to 68 s (bands at 320 k-points) on 16 vCPUs (AMD EPYC), summing to 6.7 min.", "BoltzTraP2, band interpolation and Boltzmann transport, 4 runs (20 atoms, 16 bands): from 4 s (46 irreducible k-points) to 10 s (926 irreducible k-points) on 4 vCPUs (AMD EPYC), summing to 23 s.", "Together these used 1.8 vCPU-hours."]}}